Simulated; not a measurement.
{"material": "amorphous SiO₂/largely crystalline HfO₂ with an oxide layer of 75% Lu and 25% Ca", "family": "dipole layers between amorphous silica and largely crystalline hafnia", "design": {"dopant": "Ca", "codopant": "Lu", "share": 75}, "added_cations_1e14_per_cm2": {"Ca": 1.81, "Lu": 5.44}, "method": "Learned potentials made this structure. NEP89 quenched the two films, and PET-MAD relaxed them, and then, with every mass set to 25 u, melted the middle of the stack at 5000 K, held it at 3200 K for 4.5 ps, cooled it to 1400 K in 9 ps and then to 100 K, and relaxed it. r²SCAN at 500 eV (PAW, Γ point, dipole correction) then relaxed it for up to 12 steps, towards 0.12 eV/Å. Atoms tagged 0 stayed where the potentials put them, and those tagged 2 moved as one body. The undoped stacks' and crystalline oxides' values were calculated beforehand in the DFT code, with the same PAW files. A threshold shift is the vacuum step of a blank, which is the same stack with a layer of HfO₂, less this stack's.", "check_against_measurements": "This method missed its check: for six elements, differences between mean shifts were 0.32 V off, where 0.25 was allowed and predicting no change gives 0.44. That supports a large change's direction, and not its size. The other quantities are unchecked. No measured shift was compared for Ca. No measured shift was compared for Lu.", "limits": "There is no silicon channel, gate metal or fixed charge, and the layer was put at the interface by hand. The potentials have no explicit long-range electrostatics. PET-MAD's energies favour large dipoles more than r²SCAN's do, so it probably exaggerates differences between layers. The slab's free faces can set its gap. The melt's height is fixed by an assumed volume for each oxide, which the added thickness mostly repeats.", "note": "This is one small glass. Its step scatters from glass to glass by 0.6 to 1.2 V, depending on the layer, so only the mean of many is a prediction. A state's shares are as the DFT code divides it among the atoms, and another division would give other shares.", "zero_of_the_shifts": "The blank only adds HfO₂ to HfO₂, which should shift nothing, yet its vacuum step lies 0.26 ± 0.05 V from that of the stack with no layer, for an unknown cause. So the zero of these shifts is unsure by about that much, and those from the blank were mostly more negative than the measured ones.", "threshold_shift_of_all_cells_V": {"mean": -0.442, "standard_error": 0.078, "cells": 128, "mean_from_the_stack_with_no_layer": -0.178}, "r2SCAN": {"vacuum_step_hafnia_less_silica_eV": -0.213, "slab_gap_eV": 4.287, "highest_filled_state_shares": {"O": 0.95, "Si": 0.0, "Hf": 0.05, "Lu": 0.0, "Ca": 0.0}, "lowest_empty_state_shares": {"O": 0.62, "Si": 0.08, "Hf": 0.19, "Lu": 0.09, "Ca": 0.02}, "threshold_shift_V": -1.077, "largest_force_left_eV_per_angstrom": 0.088, "dopants": {"Ca": {"effective_coordination_number": 5.57, "oxygen_bond_angstrom": 2.436, "share_of_its_oxygens_on_Si": 0.25, "share_of_its_oxygens_on_Hf": 0.67}, "Lu": {"effective_coordination_number": 4.74, "oxygen_bond_angstrom": 2.179, "share_of_its_oxygens_on_Si": 0.57, "share_of_its_oxygens_on_Hf": 0.57}}, "Si_O_Si_bridges": 40, "oxygens_on_one_Si": 16, "O_O_bonds": 0}, "structure_from_the_learned_potentials": {"cell_angstrom": [10.5, 10.5, 29.0], "elements": "O O O Si O Si Si Si Si O O O Si O O Si O O Si O Si O O Si O Si O Si O Si O O O O O Si O O Si O Si O O O O O O Si O O O O O O O Si O Si Si Si Si O Si O O O O O Si O O O O Hf O Hf Hf O O O O O O O O O Hf Hf O O O Hf O Hf O O O O Hf O Hf O O O Hf O Hf Hf O O O O Hf Hf Hf O Hf Hf O Hf O O O Hf Hf Hf O O O Hf O Hf O O O O O O O O Hf O O O O Lu O Ca Lu O Ca O O Lu O Lu O O Lu O O Lu O", "tags": "1010011110010111110000110000100011111101010100100001000111101011010101002212212212222111212111222221221121112122122111121111221212211121211112221111111111111111111", "positions_angstrom": [[3.226, 9.126, 12.829], [8.64, 5.703, 7.756], [2.096, 9.758, 9.408], [5.654, 4.928, 6.946], [6.681, 10.021, 9.056], [5.391, 0.413, 8.915], [0.509, 5.804, 12.049], [0.951, 7.86, 16.605], [1.283, 4.661, 9.396], [6.353, 4.644, 8.393], [8.553, 8.902, 7.638], [5.96, 3.25, 14.391], [1.719, 0.686, 8.737], [6.088, 0.589, 14.129], [7.624, 6.16, 12.069], [9.313, 0.113, 11.615], [4.38, 9.772, 8.32], [9.513, 1.787, 11.447], [2.967, 1.622, 6.168], [2.766, 3.223, 5.857], [8.082, 9.222, 9.135], [2.188, 3.916, 8.226], [7.935, 7.724, 9.868], [0.409, 2.439, 10.957], [8.873, 7.211, 5.609], [7.969, 4.474, 8.603], [9.904, 9.843, 5.597], [2.728, 4.519, 6.81], [10.023, 6.671, 11.11], [0.227, 0.651, 6.138], [0.451, 7.987, 6.978], [4.494, 1.259, 5.674], [4.107, 1.74, 15.578], [9.053, 10.092, 10.086], [8.326, 4.903, 10.094], [3.335, 8.784, 9.054], [1.397, 1.473, 10.088], [5.842, 8.955, 12.345], [8.563, 2.838, 6.215], [4.567, 3.608, 10.856], [8.208, 5.837, 6.185], [4.996, 1.028, 10.375], [2.876, 1.287, 7.762], [8.067, 10.255, 12.596], [8.455, 3.114, 7.829], [5.592, 3.574, 6.081], [1.773, 5.135, 10.931], [9.53, 8.482, 6.424], [0.432, 0.506, 7.754], [6.58, 5.996, 6.138], [1.726, 0.815, 5.476], [1.489, 6.667, 12.968], [4.114, 5.325, 7.072], [0.811, 6.047, 8.765], [7.326, 1.817, 5.8], [6.773, 9.807, 13.451], [4.301, 1.961, 12.804], [5.343, 2.31, 11.376], [4.338, 8.368, 11.989], [1.43, 6.865, 7.513], [5.101, 1.86, 14.306], [1.761, 5.754, 6.362], [8.449, 6.435, 10.733], [0.136, 3.622, 9.874], [8.563, 4.352, 5.529], [1.284, 6.757, 17.762], [5.712, 1.647, 7.913], [4.045, 8.239, 10.405], [5.797, 2.002, 6.342], [0.191, 10.078, 12.164], [2.737, 7.598, 8.143], [9.898, 2.016, 5.834], [8.007, 3.17, 21.711], [9.481, 10.168, 23.095], [7.63, 5.354, 14.756], [9.483, 3.169, 23.096], [1.644, 8.418, 21.992], [9.431, 0.466, 18.064], [0.277, 4.917, 23.463], [2.757, 6.668, 21.708], [7.025, 1.099, 19.782], [5.478, 6.67, 21.514], [8.336, 1.42, 23.524], [3.084, 4.919, 23.522], [8.005, 6.672, 21.712], [2.893, 4.734, 14.2], [3.369, 2.582, 17.527], [0.563, 10.086, 19.151], [0.276, 8.419, 23.466], [4.428, 9.215, 15.641], [5.476, 10.169, 21.514], [4.986, 0.412, 19.264], [10.036, 7.497, 15.949], [0.112, 6.889, 19.462], [0.23, 3.168, 21.508], [5.525, 1.418, 23.471], [2.759, 3.169, 21.707], [8.336, 8.421, 23.524], [4.23, 3.168, 23.098], [1.537, 8.419, 19.875], [6.894, 1.42, 21.999], [3.083, 1.42, 23.521], [1.27, 1.356, 19.878], [9.186, 2.448, 14.585], [6.895, 4.92, 21.998], [1.086, 9.369, 17.259], [5.73, 8.174, 16.536], [7.927, 9.761, 18.666], [0.228, 10.168, 21.509], [1.054, 5.113, 19.867], [0.228, 6.669, 21.509], [8.337, 4.921, 23.523], [8.876, 5.97, 16.449], [6.892, 8.42, 22.001], [1.646, 4.917, 21.992], [3.321, 0.514, 18.104], [5.925, 4.535, 15.987], [0.731, 3.186, 19.224], [5.963, 10.021, 17.867], [4.228, 10.168, 23.099], [8.955, 6.2, 18.57], [6.754, 4.85, 19.821], [5.052, 7.232, 18.213], [6.889, 6.712, 19.012], [1.645, 1.419, 21.992], [9.481, 6.669, 23.095], [5.06, 6.468, 15.249], [5.525, 4.918, 23.468], [7.181, 3.144, 17.051], [4.228, 6.667, 23.098], [5.48, 3.168, 21.514], [3.07, 6.688, 14.205], [6.906, 5.83, 17.143], [4.213, 4.342, 16.927], [3.083, 8.419, 23.52], [6.927, 8.489, 19.945], [0.276, 1.42, 23.463], [2.748, 3.62, 19.019], [9.188, 3.107, 18.858], [5.123, 2.284, 18.672], [7.157, 3.042, 19.044], [2.756, 10.169, 21.708], [8.005, 10.17, 21.711], [5.524, 8.419, 23.473], [1.705, 0.875, 14.563], [3.122, 3.987, 12.235], [1.192, 2.487, 17.256], [3.261, 5.788, 18.628], [8.179, 3.616, 13.212], [7.008, 8.647, 14.586], [0.852, 3.187, 14.566], [6.822, 2.512, 11.882], [1.452, 2.612, 12.219], [9.307, 2.392, 16.694], [10.226, 4.596, 12.782], [6.487, 6.836, 13.593], [9.557, 8.734, 19.403], [2.151, 7.878, 15.527], [2.742, 10.29, 16.031], [4.433, 6.834, 12.624], [9.98, 4.425, 16.315], [2.008, 0.352, 12.645], [7.636, 8.216, 17.41]]}, "structure_after_r2SCAN": {"cell_angstrom": [10.5, 10.5, 29.0], "elements": "O O O Si O Si Si Si Si O O O Si O O Si O O Si O Si O O Si O Si O Si O Si O O O O O Si O O Si O Si O O O O O O Si O O O O O O O Si O Si Si Si Si O Si O O O O O Si O O O O Hf O Hf Hf O O O O O O O O O Hf Hf O O O Hf O Hf O O O O Hf O Hf O O O Hf O Hf Hf O O O O Hf Hf Hf O Hf Hf O Hf O O O Hf Hf Hf O O O Hf O Hf O O O O O O O O Hf O O O O Lu O Ca Lu O Ca O O Lu O Lu O O Lu O O Lu O", "tags": "1010011110010111110000110000100011111101010100100001000111101011010101002212212212222111212111222221221121112122122111121111221212211121211112221111111111111111111", "positions_angstrom": [[3.192, 9.136, 12.695], [8.64, 5.703, 7.756], [2.141, 9.772, 9.4], [5.654, 4.928, 6.946], [6.681, 10.021, 9.056], [5.383, 0.394, 8.882], [0.488, 5.858, 11.998], [0.825, 7.966, 16.451], [1.278, 4.661, 9.383], [6.353, 4.644, 8.393], [8.553, 8.902, 7.638], [5.871, 3.336, 14.257], [1.719, 0.686, 8.737], [6.066, 0.665, 14.043], [7.592, 6.146, 12.025], [9.31, 0.143, 11.584], [4.395, 9.768, 8.218], [9.49, 1.81, 11.396], [2.967, 1.622, 6.168], [2.766, 3.223, 5.857], [8.082, 9.222, 9.135], [2.188, 3.916, 8.226], [7.897, 7.727, 9.848], [0.39, 2.466, 10.932], [8.873, 7.211, 5.609], [7.969, 4.474, 8.603], [9.904, 9.843, 5.597], [2.728, 4.519, 6.81], [9.998, 6.717, 11.052], [0.227, 0.651, 6.138], [0.451, 7.987, 6.978], [4.494, 1.259, 5.674], [4.066, 1.81, 15.49], [9.066, 10.092, 10.061], [8.337, 4.899, 10.086], [3.366, 8.797, 8.998], [1.379, 1.471, 10.085], [5.822, 9.009, 12.277], [8.563, 2.838, 6.215], [4.485, 3.598, 10.75], [8.208, 5.837, 6.185], [4.927, 0.998, 10.326], [2.876, 1.287, 7.762], [8.05, 10.29, 12.542], [8.455, 3.114, 7.829], [5.592, 3.574, 6.081], [1.746, 5.157, 10.908], [9.53, 8.482, 6.424], [0.432, 0.506, 7.754], [6.58, 5.996, 6.138], [1.726, 0.815, 5.476], [1.455, 6.753, 12.884], [4.114, 5.325, 7.072], [0.811, 6.047, 8.765], [7.326, 1.817, 5.8], [6.742, 9.868, 13.383], [4.254, 1.976, 12.714], [5.277, 2.316, 11.282], [4.34, 8.388, 11.897], [1.43, 6.865, 7.513], [5.052, 1.918, 14.218], [1.761, 5.754, 6.362], [8.431, 6.443, 10.705], [0.123, 3.626, 9.83], [8.563, 4.352, 5.529], [1.153, 6.873, 17.617], [5.712, 1.647, 7.913], [4.125, 8.249, 10.309], [5.797, 2.002, 6.342], [0.183, 10.113, 12.14], [2.737, 7.598, 8.143], [9.898, 2.016, 5.834], [7.808, 3.312, 21.56], [9.282, 10.311, 22.945], [7.556, 5.405, 14.657], [9.283, 3.311, 22.945], [1.444, 8.561, 21.842], [9.289, 0.596, 17.911], [0.077, 5.059, 23.313], [2.557, 6.811, 21.557], [6.881, 1.204, 19.633], [5.278, 6.813, 21.364], [8.136, 1.563, 23.374], [2.885, 5.061, 23.372], [7.806, 6.814, 21.561], [2.847, 4.85, 14.155], [3.244, 2.689, 17.415], [0.424, 10.227, 18.986], [0.077, 8.562, 23.316], [4.338, 9.269, 15.448], [5.277, 10.312, 21.364], [4.857, 0.496, 19.127], [9.925, 7.588, 15.775], [-0.018, 7.028, 19.319], [0.031, 3.311, 21.357], [5.325, 1.561, 23.32], [2.559, 3.312, 21.557], [8.137, 8.564, 23.374], [4.031, 3.31, 22.947], [1.384, 8.563, 19.724], [6.694, 1.563, 21.849], [2.884, 1.562, 23.37], [1.091, 1.499, 19.728], [9.104, 2.554, 14.479], [6.696, 5.062, 21.847], [0.94, 9.475, 17.102], [5.636, 8.28, 16.423], [7.794, 9.882, 18.532], [0.028, 10.31, 21.358], [0.913, 5.247, 19.721], [0.029, 6.812, 21.358], [8.138, 5.064, 23.373], [8.767, 6.075, 16.338], [6.692, 8.563, 21.85], [1.446, 5.06, 21.842], [3.178, 0.597, 17.996], [5.818, 4.618, 15.884], [0.571, 3.324, 19.072], [5.83, 10.13, 17.702], [4.028, 10.311, 22.948], [8.827, 6.325, 18.446], [6.592, 4.977, 19.675], [4.933, 7.343, 18.072], [6.778, 6.829, 18.886], [1.445, 1.562, 21.841], [9.282, 6.812, 22.945], [4.986, 6.549, 15.135], [5.326, 5.061, 23.318], [7.028, 3.233, 16.937], [4.029, 6.81, 22.948], [5.28, 3.311, 21.363], [3.039, 6.805, 14.125], [6.789, 5.943, 17.014], [4.12, 4.437, 16.836], [2.884, 8.561, 23.37], [6.758, 8.629, 19.793], [0.076, 1.562, 23.313], [2.595, 3.734, 18.874], [9.024, 3.223, 18.739], [4.97, 2.376, 18.558], [7.003, 3.157, 18.939], [2.556, 10.312, 21.558], [7.805, 10.312, 21.561], [5.324, 8.561, 23.323], [1.696, 0.94, 14.441], [3.12, 4.05, 12.215], [1.06, 2.576, 17.099], [3.143, 5.902, 18.517], [8.098, 3.72, 13.104], [6.976, 8.718, 14.517], [0.79, 3.246, 14.531], [6.764, 2.548, 11.754], [1.433, 2.68, 12.174], [9.15, 2.486, 16.593], [10.193, 4.658, 12.718], [6.446, 6.907, 13.522], [9.417, 8.867, 19.253], [2.054, 7.985, 15.405], [2.667, 10.356, 15.932], [4.418, 6.859, 12.522], [9.856, 4.524, 16.254], [2.023, 0.408, 12.537], [7.528, 8.326, 17.287]]}, "run_times": ["melt and quench of 2 cells with the learned potential PET-MAD, 64 runs (163 atoms): 2,431 to 6,362 s each on 4 vCPUs (AMD EPYC, Intel Xeon).", "r²SCAN relaxation, 128 runs (163 atoms): 152 to 1,458 s each on 16 vCPUs (AMD EPYC, Intel Xeon).", "HSE06 single point, 4 runs (163 atoms): 861 to 1,273 s each on 16 vCPUs (AMD EPYC, Intel Xeon)."]}